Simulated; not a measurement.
{"formula": "Cu3VSeS3", "space_group": "R3m", "property": "surface energy and band edges", "of": {"face": "(0 0 0 1)", "terminations": ["3 Cu, with SeS3 at 0.81 Å beneath it as cut", "V, with SeS3 at 0.75 Å beneath it as cut"]}, "method": {"name": "r²SCAN on a slab, with HSE06 for the band edges that are marked so", "program": "dft", "known_error": "In our tests on ten faces, ionisation energies were on average 0.4 eV off in HSE06 and 0.8 in r²SCAN, and up to 1.1 and 1.7 too low (MgO), and seven faces' affinities 0.3 and 0.4 eV off on average, and up to 0.9 and 1.2; the surface energy is untested."}, "notes": ["The band edges are the crystal's own, and leave out the face's states in the gap, which either side may hold.", "The slab's two sides differ, so its energy and stress are their means, and any pair of numbers is in the order of the terminations.", "The slab is bare and stoichiometric. A learned potential (PET-OMat) chose its cut and starting positions, from which r²SCAN relaxed it, with its middle held. A reconstruction may have been missed.", "The remaining notes are on the crystal's structure and ground state.", "r²SCAN puts Cu's and Ag's filled d levels too high, so such a compound's gap is typically 0.6 to 1.1 eV too narrow, and can close."], "caution": "Some of these results are doubtful; see the notes after them.", "values": {"mean_surface_energy_J_per_m2": 0.65, "ionisation_energy_eV": [5.89, 4.34], "electron_affinity_eV": [4.77, 3.22], "ionisation_energy_hse06_eV": [6.6, 4.45], "electron_affinity_hse06_eV": [4.69, 2.53], "empty_surface_states_below_conduction_bottom_eV": 1.0, "mean_tensile_surface_stress_averaged_over_directions_N_per_m": 0.3, "outer_atoms_move_out_from_slab_middle_A": [{"Cu": -0.33}, {"V": -0.07}]}, "structure": {"cell": {"a": 7.747, "c": 9.223}, "sites": [["Cu", "9b", 0.1639, 0.8361, 0], ["V", "3a", 0, 0, 0.169], ["Se", "3a", 0, 0, 0.4227], ["S", "9b", 0.1788, 0.8212, 0.7544]], "relaxed_in": "r²SCAN", "starting_structure": "a guess, made by putting other elements into another crystal's structure, and relaxing or resizing it with learned potentials", "slab": {"atoms": 48, "thickness_A": 18.4, "surface_cell": {"a": 7.75, "b": 7.75, "gamma": 60.0}}}, "ground_state": {"method": "r²SCAN", "program": "dft", "energy_above_hull_meV_per_atom": 0, "magnetic_order": "none"}, "notes_on_the_results": {"notes": ["Relaxing moves Se atoms by up to 1.3 Å, so the values are of a face that has rearranged, and may no longer end as it was cut.", "The slab has a gap of at most 0.2 eV, because its faces have states of their own or charge passes between them. Moments or a larger reconstruction could widen the gap and lower the energy.", "HSE06 changes the step in potential across the face by 0.4 eV, far more than usual, so its band edges are less sure.", "The cut breaks 5.8 Cu–S (2.27 Å) and 1.9 V–Se (2.34 Å) bonds per nm², besides 5.8 Cu–V (2.73 Å) contacts, for the two new faces together."]}, "run_times": {"this_property": ["The learned potential PET-OMat, first guess at the structure, which DFT may not use (8 atoms): 10 s on 4 vCPUs (AMD EPYC).", "The learned potential PET-OMat, screening and relaxations of candidate slabs, 3 runs (at most 128 atoms): from 75 s (1 face) to 3.5 min (12 faces) on 16 vCPUs (AMD EPYC), summing to 6.3 min.", "r²SCAN single point, 15 runs: from 8 s (16 atoms, 112 k-points) to 99 s (48 atoms, 64 k-points, cell with vacuum) on 16 vCPUs (AMD EPYC), summing to 12 min.", "r²SCAN single point, 9 runs: from 7 s (8 atoms, 72 k-points) to 81 s (8 atoms, 1,200 k-points) on 4 vCPUs (AMD EPYC), summing to 5.5 min.", "r²SCAN relaxation in a fixed cell, 8 runs (cell with vacuum): from 28 s (32 atoms, 25 k-points, 4 steps) to 72 s (48 atoms, 25 k-points, 5 steps) on 16 vCPUs (AMD EPYC), summing to 6.3 min.", "r²SCAN single point with band energies, 3 runs (cell with vacuum): from 57 s (48 atoms, 49 k-points, bands at 7 k-points) to 2.3 min (64 atoms, 16 k-points, bands at 16 k-points) on 16 vCPUs (AMD EPYC), summing to 5.2 min.", "r²SCAN single point with band energies, 2 runs (8 atoms, bands at 1 k-point): 6 s (54 k-points) and 7 s (108 k-points) on 4 vCPUs (AMD EPYC).", "HSE06 single point with band energies (8 atoms, 108 k-points, bands at 4 k-points): 37 s on 16 vCPUs (AMD EPYC).", "HSE06 single point, 3 runs (9 k-points, cell with vacuum): from 1.7 min (32 atoms) to 4.0 min (48 atoms) on 16 vCPUs (AMD EPYC), summing to 7.8 min.", "Together these used 10 vCPU-hours.", "These runs were for 4 cuts of its faces together."]}}